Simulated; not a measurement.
{"property": "core-level binding energies and their shifts (XPS)", "surface": "AlN(0001), with NH₂ on three in four of the top Al atoms and NH₃ on the rest", "species": "ClF3 (chlorine trifluoride), after a reaction on the surface. It is split into ClF2 (with no bond to the surface) and F (bonded to the surface's H). Within the adsorbate 1 Cl–F bond opened. Within the slab 1 N–N bond formed.", "structure_from": "r²SCAN+rVV10 in our DFT code relaxed it, after a search with a learned potential. That search was for the whole adsorbate and met this product on the way, so other products may lie lower, and the barrier to it wasn't calculated. In that functional it lies at -3.58 eV from the clean slab and the free adsorbate.", "series": ["Core levels of the products of the adsorption of fluorinating gases on AlN(0001), with NH₂ on three in four of the top Al atoms and NH₃ on the rest, changing the gas", "Core levels of the products of the adsorption of the compounds MF3 on AlN(0001), with NH₂ on three in four of the top Al atoms and NH₃ on the rest, changing the central atom M", "Core levels of the products of the adsorption of ClF3 on NHx-ended nitrides, changing the nitride"], "slab": "The slab was cut from the bulk crystal, with 4 bilayers, and H on three in four of the back's N atoms, which fills its bands. The lowest 2 bilayers and those H are held. The best arrangements from annealing with the learned potential PET-MAD-S were at most 0.01 eV lower in DFT. Here its cell has 60 N, 48 Al, 36 H, Cl and 3 F in all, on 1.00 nm², which makes 1.00 of the added species per nm². The slab is undoped, so the field of the crystal's spontaneous polarisation isn't screened by carriers. Its lowest empty level lies at its back, which narrows its gap and can take an adsorbate's electron.", "definition": "A binding energy is the energy that takes one electron out of that atom's core shell, with the other electrons relaxed and the nuclei held, as in the main line of an X-ray photoelectron spectrum (XPS). It counts from the clean face's vacuum level, with the substrate's own lines held where they are on the clean face, as spectra are aligned in practice. A measured spectrum counts from the sample's Fermi level, and so lies several eV lower, so it's the distances between the lines here, the substrate's included, that compare with one. A shift is this line less the other, so that a positive one is a higher binding energy. Its initial-state part is the change in the depth of the shell's Kohn–Sham level without a hole, and its final-state part is the rest, which is negative where the hole is better screened. Satellites, multiplets and vibrations are left out.", "method": "Plane-wave PAW DFT in VASP 6.6.1, in r²SCAN, HSE06 and PBEsol, all on that one structure, with a cutoff of 450 eV, real-space projectors, Gaussian smearing of 0.05 eV, the Γ point, and the Coulomb kernel cut off across the vacuum. The PAW files are N_GW, Al_GW, H, Cl_GW and F. Each energy is the difference of two self-consistent total energies, with and without the hole (ΔSCF). The hole is spherical and has no spin, and the rest of the core is frozen. The runs have no spin. The electron leaves the slab. Our own classical correction turns the thin slab, with a hole in every cell, into a thick solid with one hole. It treats the hole as a charge in a layered dielectric (after Komsa and Pasquarello, Phys. Rev. Lett. 110, 095505, 2013), whose permittivity is the slab's own answer to a field in r²SCAN. With a hole the bands' fillings are held, with few or no empty bands, so VASP's warnings of too few bands and of their order are expected. The energy is minimised until a step gains under 3 meV, or for at most 16 steps (twice, if those still gain over 30), in PBEsol from the ground state's orbitals, and then in each other functional from the last one's. That aims at the state which grows out of the ground state, though where the hole pulls an empty level down, electrons can drift into it. Charges are Bader's, from critic2, and count the hole's own. They're only a rough guide to a shift, since a hole makes its atom's basin swell, and the border between two atoms of one element moves easily. So a species' gain of Bader electrons overstates what the hole draws from the slab, most of all where its atom is bonded to the surface. A bond here is a distance within about 0.4 Å of the sum of two covalent radii.", "scale": "The calculation gives only differences, so each functional is made to match one measured line of each element, which no shift depends on: Cl 2p3/2 at 207.39 eV in HCl gas (as given by Beach, 1985); F 1s at 694.31 eV in HF gas (as given by Beach, 1985); N 1s at 405.52 eV in NH3 gas (as given by Jana and Herbert, 2023); Al 2p3/2 at 72.7 eV from the Fermi level in aluminium (as given by Preobrajenski et al., 2021), with HSE06 made to match r²SCAN on AlCl3 gas instead. ", "known_errors": "Our lab check was on OH, water and small molecules on oxides, half of them on TiO₂. r²SCAN missed 14 measured shifts between two lines of one element in one sample by 0.30 eV on average, or 11% of their mean size (HSE06 by 0.31 eV and PBEsol by 0.29 eV), and by 1.1 at most, and had the right sign in 14 of the 14 of 0.2 eV or more. It missed 4 distances between lines of unlike elements by 0.34 eV on average, or 0.16% (HSE06 by 0.26 eV and PBEsol by 0.53 eV), and by 0.5 at most. That met our own marks. It had no case like this one, with such a species on this sort of substrate, so these values' errors may be larger. The scale of Al is set in a metallic crystal, and carries over to other materials less well. On such scales r²SCAN's binding energies of gases were off from measurements by -0.1 to +0.1 eV for Sn, -1.2 to -0.3 eV for Ti, -1.1 to -0.3 eV for Cr, +0.3 to +0.4 eV for Fe and +0.2 to +0.9 eV for Co (at most 0.3%), and no other element was tested. A distance between such a line and another element's has that error too, and shifts between like compounds should be surer. On the molecules by which we chose the PAW files, r²SCAN's shifts differed on average from those of all-electron PySCF, whose whole core relaxes, by 0.09 eV for Cl (3%; 7 molecules; 0.03 eV in the final-state part alone), 0.03 eV for F (3%; 8 molecules; 0.01 eV in the final-state part alone), 0.04 eV for N (1%; 8 molecules; 0.02 eV in the final-state part alone) and 0.15 eV for Al (6%; 6 molecules; 0.09 eV in the final-state part alone). In tests on a few insulators and semiconductors, a line moved by 0.03 eV on average and 0.16 at most with the holes twice as far apart, at the same coverage (21 holes, in PBEsol); by 0.03 eV on average and 0.10 at most with a thicker slab (9 holes, in PBEsol); by 0.01 eV on average and 0.08 at most with a finer k-mesh (15 holes, in PBEsol); by 0.03 eV on average and 0.13 at most with a cutoff of 600 eV and exact projectors (9 holes, in r²SCAN). Between our thin slabs of one compound, the distance of the substrate's own lines from each other varies by up to about 0.4 eV (0.7 in SrTiO₃). No shift of a surface species from a free molecule was checked against measurements, and such a one also has the error of the face's vacuum level. The lines are for this coverage, and include the field of the species in the other cells. In three PBEsol tests outside metals, a quarter of the coverage moved a line by 0.14 to 0.37 eV, or 14 to 27% of the species' change to the vacuum level. A line also depends on its structure: bonds 0.02 Å shorter moved one molecule's Hf 4f by 0.22 eV.", "substrate": {"about": "Its own lines are of a hole on one atom near the clean slab's middle, which is only 6 Å under its outermost atoms, moved by their initial-state shifts to the mean of that element's atoms there.", "doubt": "This polar slab has a field of its own, which tilted the inner levels by about 0.38 eV a bilayer in a PBEsol test of one ending. That lowers the top's lines against the substrate's own by roughly 0.55 eV, which isn't taken out, and can be most of a shift.", "binding_energy_eV": {"Al 2p3/2": {"r²SCAN": 77.44, "HSE06": 77.35, "PBEsol": 77.28}, "N 1s": {"r²SCAN": 400.7, "HSE06": 400.76, "PBEsol": 400.84}}, "standard_deviation_of_those_atoms'_levels_in_r²SCAN_eV": {"Al": 0.2, "N": 0.01}, "electronic_permittivity_in_the_slab's_middle_in_r²SCAN": 4.3, "change_of_the_vacuum_level_from_the_clean_face's_in_r²SCAN_eV": 2.33}, "lines": [{"line": "Cl 2p3/2", "atom": "Cl1", "which_is": "Cl in ClF (which has no bond to the surface), bonded to F", "atoms_like_it_with_itself": 1, "bond_lengths_ang": {"F": [1.75]}, "hydrogen_bonds": ["accepted from N, 2.40 Å from the H", "accepted from N, 2.34 Å from the H"], "height_over_the_clean_face's_outermost_heavy_atom_ang": 2.5, "rerun": "So r²SCAN and HSE06 were run again from r²SCAN's own ground state, which stops sooner, with less of that transfer, and those are the values here. Where a transfer is real, the first value may be the better one. PBEsol's correction for the images takes the new dipole too. At first r²SCAN gave 204.07 eV.", "doubt": "Its energy was slow to settle, probably as electrons drifted into a level that the hole pulls down. So every functional's value may include some or all of that transfer, and a measured line may be split, or lie higher. ", "binding_energy_eV": {"r²SCAN": 204.34, "HSE06": 204.59, "PBEsol": 204.28}, "shifts": [{"from": "free ClF3's Cl bonded to 3 F", "eV": {"r²SCAN": -8.45, "HSE06": -8.53, "PBEsol": -8.29}, "initial-state_part_in_r²SCAN_eV": -6.73, "final-state_part_in_r²SCAN_eV": -1.72}], "in_r²SCAN": {"bader_charge_without_and_with_the_hole_e": [0.3, 0.71], "species'_gain_of_bader_electrons_with_the_hole": 0.18, "correction_for_the_hole's_images_already_included_eV": 3.76}}, {"line": "F 1s", "atom": "F2", "which_is": "F in ClF (which has no bond to the surface), bonded to Cl", "atoms_like_it_with_itself": 1, "bond_lengths_ang": {"Cl": [1.75]}, "height_over_the_clean_face's_outermost_heavy_atom_ang": 2.8, "doubt": "Its energy was slow to settle, probably as electrons drifted into a level that the hole pulls down. So every functional's value may include some or all of that transfer, and a measured line may be split, or lie higher. ", "binding_energy_eV": {"r²SCAN": 688.06, "HSE06": 687.99, "PBEsol": 688.14}, "shifts": [{"from": "free ClF3's F bonded to Cl (the mean of 3 such atoms, at 693.16 eV in r²SCAN, which lie from 692.35 to 694.77)", "eV": {"r²SCAN": -5.1, "HSE06": -5.13, "PBEsol": -5.03}, "initial-state_part_in_r²SCAN_eV": -3.57, "final-state_part_in_r²SCAN_eV": -1.53}], "in_r²SCAN": {"bader_charge_without_and_with_the_hole_e": [-0.5, 0.08], "species'_gain_of_bader_electrons_with_the_hole": 0.16, "correction_for_the_hole's_images_already_included_eV": 3.79}}, {"line": "F 1s", "atom": "F3", "which_is": "F in HF, bonded to H", "atoms_like_it_with_itself": 1, "bond_lengths_ang": {"H": [1.17]}, "hydrogen_bonds": ["accepted from N, 2.04 Å from the H", "accepted from N, 1.61 Å from the H", "donated to N, 2.23 Å from the H"], "height_over_the_clean_face's_outermost_heavy_atom_ang": 1.6, "binding_energy_eV": {"r²SCAN": 687.47, "HSE06": 687.34, "PBEsol": 687.58}, "shifts": [{"from": "free ClF3's F bonded to Cl (the mean of 3 such atoms, at 693.16 eV in r²SCAN, which lie from 692.35 to 694.77)", "eV": {"r²SCAN": -5.69, "HSE06": -5.77, "PBEsol": -5.59}, "initial-state_part_in_r²SCAN_eV": -4.84, "final-state_part_in_r²SCAN_eV": -0.85}], "in_r²SCAN": {"bader_charge_without_and_with_the_hole_e": [-0.79, 0.01], "species'_gain_of_bader_electrons_with_the_hole": 0.26, "correction_for_the_hole's_images_already_included_eV": 3.54}}, {"line": "F 1s", "atom": "F4", "which_is": "F (which has no bond to the surface)", "atoms_like_it_with_itself": 1, "hydrogen_bonds": ["accepted from N, 1.73 Å from the H", "accepted from N, 1.58 Å from the H"], "height_over_the_clean_face's_outermost_heavy_atom_ang": 2.0, "binding_energy_eV": {"r²SCAN": 686.81, "HSE06": 686.61, "PBEsol": 687.04}, "shifts": [{"from": "free ClF3's F bonded to Cl (the mean of 3 such atoms, at 693.16 eV in r²SCAN, which lie from 692.35 to 694.77)", "eV": {"r²SCAN": -6.35, "HSE06": -6.5, "PBEsol": -6.13}, "initial-state_part_in_r²SCAN_eV": -4.74, "final-state_part_in_r²SCAN_eV": -1.61}], "in_r²SCAN": {"bader_charge_without_and_with_the_hole_e": [-0.67, 0.0], "species'_gain_of_bader_electrons_with_the_hole": 0.12, "correction_for_the_hole's_images_already_included_eV": 3.72}}, {"line": "N 1s", "atom": "N5", "which_is": "surface N bonded to 2 H, N and Al", "atoms_like_it_with_itself": 2, "bond_lengths_ang": {"H": [1.01, 1.23], "N": [1.49], "Al": [1.95]}, "hydrogen_bonds": ["donated to N, 2.12 Å from the H"], "height_over_the_clean_face's_outermost_heavy_atom_ang": -0.2, "binding_energy_eV": {"r²SCAN": 403.54, "HSE06": 403.6, "PBEsol": 403.56}, "shifts": [{"from": "the substrate's own line", "eV": {"r²SCAN": 2.84, "HSE06": 2.84, "PBEsol": 2.71}, "initial-state_part_in_r²SCAN_eV": 1.96, "final-state_part_in_r²SCAN_eV": 0.88}], "in_r²SCAN": {"bader_charge_without_and_with_the_hole_e": [-1.11, -1.04], "range_of_the_like_atoms'_initial-state_shifts_from_this_one_eV": [0.0, 0.27], "correction_for_the_hole's_images_already_included_eV": 3.34}}], "agreement_of_the_functionals": {"shifts_whose_sign_they_agree_on": 5, "shifts_whose_sign_they_disagree_on": 0, "their_mean_span": "0.20 eV, or 4% of the shifts' mean size"}, "clean_face's_top_atoms'_binding_energies_in_r²SCAN_eV": ["N bonded to 2 H and Al, 0.0 Å deep: 401.50", "N bonded to 3 H and Al, 0.0 Å deep: 403.39", "N bonded to 4 Al, 2.5 Å deep: 400.50"], "structure": {"about": "In Å, with z along the outward normal. The atoms with lines are numbered, and the rest of the species and the slab's nearest atoms follow.", "cell_ang": [[10.752, 0.0, 0.0], [-5.376, 9.311, 0.0], [0.0, 0.0, 24.0]], "atoms": ["Cl1 0.00 0.00 0.00", "F2 1.60 -0.63 0.29", "F3 -3.23 -3.02 -0.92", "F4 -1.84 0.72 -0.51", "N5 -2.95 -1.38 -2.66", "H -3.04 -2.22 -1.76", "H -3.56 -0.67 -2.27", "N -1.59 -0.78 -2.63", "H -1.57 -0.14 -1.80", "H -3.54 -4.27 -1.89", "H -2.89 1.15 -1.82", "Al -3.48 -1.84 -4.47", "H -1.01 -1.62 -2.37", "H -1.49 -3.48 -1.88", "H 1.07 0.75 -1.94", "H -0.37 2.04 -1.94", "H 2.14 -0.87 -2.20", "H -5.60 -2.90 -1.91", "N -3.61 -5.11 -2.50", "N -0.74 -3.34 -2.55", "N -3.62 1.44 -2.49", "H 1.20 -2.19 -1.93", "N -1.73 -1.93 -5.08", "H -1.63 3.05 -2.01", "H -5.70 -1.01 -1.96", "Al -0.93 -0.36 -4.45", "H -4.52 1.02 -2.20", "N -4.43 -0.31 -5.00", "H -2.81 -5.72 -2.25", "N -0.78 2.79 -2.49"]}, "run_times": ["the ground state of a slab in VASP, in PBEsol and then r²SCAN and then HSE06, with its answer to a field (148 atoms): 740 s on 16 vCPUs (AMD EPYC).", "a core hole of a slab in VASP, in PBEsol and then r²SCAN and then HSE06, 5 runs (148 atoms): 487 to 1,070 s each on 16 vCPUs (AMD EPYC, Intel Xeon).", "a core hole of a slab in VASP, in r²SCAN and then HSE06 (148 atoms): 640 s on 16 vCPUs (Intel Xeon)."]}